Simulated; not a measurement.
{"formula": "Sc0.75In0.25NbO4", "space_group": "P2/c", "property": "random alloy", "of": {"alloy": "Sc1-xInxNbO4", "x": 0.25}, "method": {"name": "r²SCAN on a special quasirandom cell of 120 atoms, at 0 K and without the entropy of mixing; the gap is HSE06's without spin–orbit coupling, self-consistent on one k-point, plus what a dense mesh adds in the end members, and with degenerate band edges averaged", "program": "The DFT code, and icet 4.0 for the arrangement"}, "notes": ["In our tests two codes' mixing energies differed by up to 1.3 meV per atom, which here would be 0.04 eV in the interaction parameter.", "The distances are means over each shared site's 6 nearest atoms.", "Our list of phases has no other structure of this formula, so none was compared.", "Coordinates of k are in the reciprocal axes of the conventional cell."], "caution": "Some of these results are doubtful; see the notes after them.", "values": {"band_gap_eV": 5.11, "band_gap_with_spin_orbit_eV": 5.11, "gap_type": null, "bowing_at_this_x_eV": null, "end_members_gaps_in_this_structure_eV": {"ScNbO4": 5.13, "InNbO4": 4.81}, "mixing_energy_meV_per_atom": 1.9, "interaction_parameter_eV_per_shared_site": 0.06, "formation_energy_eV_per_atom": -3.146, "density_g_per_cm3": 5.16, "volume_Å3_per_atom": 11.75, "volume_above_vegards_law_percent": 0.0, "mean_nearest_neighbour_distances_Å": {"Sc–O": 2.12, "In–O": 2.16}}, "structure": {"cell": {"a": 4.832, "b": 5.716, "c": 5.108, "beta": 91.06}, "sites": [[{"Sc": 0.75, "In": 0.25}, "2e", 0, 0.1826, 0.25], ["Nb", "2f", 0.5, 0.6827, 0.25], ["O", "4g", 0.2372, 0.1154, 0.5943], ["O", "4g", 0.2823, 0.3947, 0.0619]], "relaxed_in": "r²SCAN", "starting_structure": "one between the relaxed ScNbO4 and InNbO4, both begun in the structure of ScNbO4, which is a calculated one from the Materials Project"}, "ground_state": {"method": "r²SCAN", "program": "dft", "energy_above_hull_meV_per_atom": 2}, "notes_on_the_results": {"notes": ["The conduction bottom has only 39% of its weight at zone-boundary point k = (0, 0.5, 0), unlike an end member's, so the gap counts as neither direct nor indirect. It may be narrower in a larger cell.", "The bowing has no value, since a band edge is unlike the end members'. Taken as they stand, the gaps would give 1.38 eV.", "That figure is of the gap from near k = (0.23, 0, −0.4) to zone-boundary point k = (0, 0.5, 0), which is 5.50 eV in ScNbO4 and 4.98 in InNbO4.", "The structure is the supercell's average, in ScNbO4's symmetry, and the atoms lie up to 0.05 Å from its sites. A learned potential took the relaxation's first steps, and DFT finished it.", "The formation energy is relative to tetragonal In, hcp Sc (ferromagnetic in r²SCAN, unlike the real metal; the moments lower it by about 40 meV per atom), bcc Nb and O₂ molecules."], "on_the_method": {"known_error": "In our tests on 35 oxides of early transition metals to which it gave over 4 eV, HSE06's gap was always wider than the measured one, mostly an edge of absorption, by 1.0 eV on average."}}, "run_times": {"this_property": ["r²SCAN single point, 7 runs (12 atoms): from 6 s (80 k-points) to 13 s (256 k-points) on 4 vCPUs, summing to 67 s.", "r²SCAN relaxation, 4 runs (12 atoms): from 8 s (48 k-points, 2 steps) to 13 s (72 k-points, 7 steps) on 4 vCPUs, summing to 43 s.", "r²SCAN relaxation (120 atoms, 2×2×2 k-mesh, 5 steps): 77 s on 16 vCPUs (AMD EPYC).", "r²SCAN single point with band energies, 7 runs (12 atoms): from 5 s (10 k-points, bands at 13 k-points) to 14 s (72 k-points, bands at 31 k-points) on 4 vCPUs, summing to 64 s.", "r²SCAN single point with band energies, 2 runs: 8 s (12 atoms, 72 k-points, bands at 149 k-points) and 70 s (120 atoms, 1 k-point, bands at 14 k-points) on 16 vCPUs (AMD EPYC).", "The learned potential PET-MAD, first guess at the structure, which DFT may not use (12 atoms): 18 s on 4 vCPUs (AMD EPYC).", "The learned potential PET-MAD, relaxations of the shaken end members, with the choice of their supercell (120 atoms): 76 s on 4 vCPUs (AMD EPYC).", "HSE06 single point with band energies, 4 runs (12 atoms, bands at 13 k-points): from 16 s (36 k-points) to 30 s (10 k-points) on 16 vCPUs (AMD EPYC), summing to 98 s.", "icet and the learned potential PET-MAD, search for a special quasirandom structure, and its relaxation to start DFT from (120 atoms): 84 s on 4 vCPUs (AMD EPYC).", "r²SCAN+SOC single point with band energies, 2 runs (12 atoms, 10 k-points, bands at 13 k-points): 10 to 11 s each on 4 vCPUs (AMD EPYC).", "HSE06 single point with unfolded bands (120 atoms, 1 k-point, bands at 13 k-points): 69 min on 16 vCPUs (AMD EPYC).", "Together these used 20 vCPU-hours.", "Its runs, timed or not, include those on its pure end members."]}}